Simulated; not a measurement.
{"formula": "Cu2GeTeS2", "space_group": "Imm2", "property": "surface energy and band edges", "of": {"face": "(0 3 1)", "terminations": ["TeS2, with Cu at 0.52 Å beneath it as cut", "Ge, with Cu at 0.10 Å beneath it as cut"]}, "method": {"name": "r²SCAN on a slab", "program": "dft"}, "notes": ["The cut breaks 2.5 Cu–S (2.30 Å), 2.5 Cu–Te (2.61 Å) and 2.5 Ge–S (2.25 Å) bonds per nm², for the two new faces together.", "The slab's two sides differ, so its energy and stress are their means, and any pair of numbers is in the order of the terminations.", "The slab is bare and stoichiometric. A learned potential (PET-OMat) chose its cut.", "The values leave out spin–orbit coupling.", "The remaining notes are on the crystal's structure and ground state.", "r²SCAN puts Cu's and Ag's filled d levels too high, so such a compound's gap is typically 0.6 to 1.1 eV too narrow, and can close."], "caution": "Some of these results are doubtful; see the notes after them.", "values": {"mean_surface_energy_J_per_m2": null, "ionisation_energy_eV": null, "electron_affinity_eV": null}, "structure": {"cell": {"a": 3.933, "b": 11.466, "c": 5.55}, "sites": [["Cu", "4d", 0, 0.3153, 0], ["Ge", "2a", 0, 0, 0.0869], ["Te", "2b", 0, 0.5, 0.2739], ["S", "4d", 0, 0.1706, 0.2858]], "relaxed_in": "r²SCAN", "starting_structure": "a calculated one, made by putting other elements into a structure from the Materials Project or the Crystallography Open Database and relaxing it with the learned potential PET-OMat", "slab": {"atoms": 42, "thickness_A": 22.0, "surface_cell": {"a": 3.93, "b": 10.3, "gamma": 79.0}}}, "ground_state": {"method": "r²SCAN", "program": "dft", "energy_above_hull_meV_per_atom": 25, "magnetic_order": "none"}, "notes_on_the_results": {"notes": ["As cut, the slab has an electric field inside, from a polar cut or from charge that passes between its sides, and it wasn't relaxed. Another termination of this face needn't have one. Such a field tilts a slab's levels, and makes its energy depend on its thickness. So its figures are unreliable, and none is given as a value."], "on_the_method": {"known_error": "None applies, since it gives no value."}}, "run_times": {"this_property": ["The learned potential PET-OMat, first guess at the structure, which DFT may not use (6 atoms): 9 s on 4 vCPUs (Intel Xeon).", "The learned potential PET-OMat, screening and relaxations of candidate slabs, 5 runs (at most 128 atoms): from 43 s (1 face) to 3.1 min (14 faces) on 16 vCPUs, summing to 6.7 min.", "r²SCAN single point, 14 runs: from 32 s (24 atoms, 48 k-points, cell with vacuum) to 6.5 min (72 atoms, 50 k-points, cell with vacuum) on 16 vCPUs, summing to 24 min.", "r²SCAN single point, 8 runs: from 10 s (6 atoms, 275 k-points) to 87 s (18 atoms, 48 k-points, cell with vacuum) on 4 vCPUs, summing to 5.1 min.", "r²SCAN relaxation in a fixed cell, 5 runs (cell with vacuum): from 20 s (18 atoms, 24 k-points, 4 steps) to 5.2 min (72 atoms, 21 k-points, 5 steps) on 16 vCPUs (Intel Xeon), summing to 10 min.", "r²SCAN single point with band energies (24 atoms, 48 k-points, bands at 33 k-points, cell with vacuum): 34 s on 16 vCPUs (Intel Xeon).", "r²SCAN single point with band energies, 2 runs (6 atoms, bands at 1 k-point): 14 s (135 k-points) and 20 s (144 k-points) on 4 vCPUs.", "HSE06 single point with band energies (6 atoms, 135 k-points, bands at 5 k-points): 26 s on 16 vCPUs (Intel Xeon).", "HSE06 single point, 2 runs (cell with vacuum): 41 s (18 atoms, 15 k-points) and 9.1 min (48 atoms, 8 k-points) on 16 vCPUs (Intel Xeon).", "Together these used 14 vCPU-hours.", "These runs were for 6 cuts of its faces together."]}}